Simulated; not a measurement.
{"material": "amorphous As₂₇Ge₁₅Se₄₃Te₁₅", "nominal_atomic_percent": {"As": 27.0, "Ge": 15.0, "Se": 43.0, "Te": 15.0}, "how_its_cells_were_made": "A learned potential (a NEP) cooled 6 melts of about 100 atoms (starting temperature 1200 K) at 0.7 K/ps, under 0.3 GPa, and another, PET-MAD, annealed them. VASP, in r²SCAN+rVV10 without spin, then relaxed each glass's atoms and volume at 0 K. The melts were cooled under a load, which was chosen to bring six trial glasses near their measured densities. So fast a quench leaves more disorder than a real glass has, and the composition may really crystallise or unmix.", "cell": "Number 5 of 6. One cell's values scatter about the glass's.", "atoms_in_the_cell": {"As": 26, "Ge": 15, "Se": 42, "Te": 15}, "structure": {"method": "A learned potential's quench, last relaxed in r²SCAN+rVV10 by our DFT code.", "cubic_cell_side_angstrom": 14.537, "positions_angstrom": {"As": [[0.6, 11.7, 2.4], [5.94, 3.96, 7.94], [1.17, 0.96, 1.51], [6.98, 0.85, 4.78], [13.23, 12.61, 1.05], [13.81, 9.29, 10.22], [11.39, 9.9, 12.5], [14.15, 13.17, 4.15], [13.59, 5.24, 2.96], [3.86, 9.88, 12.34], [5.32, 12.21, 9.5], [11.37, 1.29, 9.99], [13.65, 2.23, 12.67], [3.03, 0.31, 12.59], [0.64, 8.53, 12.22], [10.46, 2.0, 13.83], [4.82, 0.4, 3.6], [2.74, 7.0, 3.55], [4.27, 2.83, 3.93], [1.81, 3.27, 4.15], [5.3, 6.12, 13.15], [12.95, 3.53, 1.27], [3.83, 2.64, 12.76], [11.33, 13.86, 11.48], [1.74, 14.21, 4.93], [13.51, 0.19, 2.29]], "Ge": [[4.26, 5.83, 2.0], [6.51, 8.11, 3.47], [8.77, 7.29, 12.58], [12.42, 12.58, 9.62], [13.92, 7.72, 6.87], [8.96, 12.21, 9.3], [7.76, 0.94, 1.28], [8.95, 5.04, 9.55], [8.17, 6.11, 6.2], [0.78, 0.68, 13.63], [9.6, 13.26, 3.42], [2.42, 4.19, 11.44], [3.77, 1.82, 9.41], [11.57, 5.73, 7.2], [10.92, 13.45, 6.54]], "Se": [[11.6, 8.09, 7.24], [2.67, 14.39, 10.22], [4.33, 8.59, 4.38], [13.81, 5.33, 6.58], [0.8, 8.13, 8.76], [7.46, 13.03, 4.37], [9.11, 12.94, 11.54], [14.51, 11.59, 10.14], [12.64, 3.15, 3.61], [10.79, 4.13, 0.41], [8.13, 2.24, 3.2], [14.05, 13.18, 13.45], [10.85, 11.14, 5.9], [3.77, 10.43, 9.95], [10.14, 8.44, 11.04], [8.22, 8.23, 5.11], [7.09, 10.11, 2.31], [4.04, 3.49, 1.65], [3.43, 6.76, 14.52], [10.9, 10.9, 8.86], [9.81, 7.41, 0.21], [7.18, 10.72, 8.96], [10.06, 4.78, 5.64], [6.61, 6.1, 2.26], [8.03, 2.09, 13.79], [10.57, 2.87, 11.58], [5.05, 1.73, 7.4], [1.64, 10.52, 13.09], [12.94, 13.95, 7.71], [9.04, 14.09, 7.87], [8.08, 6.94, 8.44], [5.51, 0.22, 1.3], [9.42, 13.75, 1.12], [10.81, 0.37, 4.7], [2.08, 3.46, 9.2], [6.39, 4.66, 5.63], [11.33, 4.91, 9.4], [8.06, 3.04, 8.64], [10.89, 11.3, 3.5], [5.43, 2.39, 11.03], [13.78, 1.29, 10.48], [8.21, 5.11, 11.81]], "Te": [[0.42, 9.35, 5.17], [3.9, 6.29, 10.97], [6.5, 8.45, 12.89], [4.67, 12.22, 6.92], [9.69, 9.94, 14.51], [11.74, 7.04, 3.27], [1.92, 12.58, 6.99], [0.86, 1.83, 6.14], [0.12, 4.64, 12.53], [2.54, 5.36, 5.61], [5.2, 11.84, 13.51], [13.77, 8.77, 2.66], [4.74, 10.57, 1.36], [2.51, 13.23, 1.58], [13.01, 8.2, 13.68]]}}, "density": {"method": "The volume that VASP's r²SCAN+rVV10 gave after the learned potential's quench.", "known_error": "It was about 4% under the measured density in 32 chalcogenide glasses and films.", "g_per_cm3": 4.47}, "thermal_conductivity": {"method": "Calculated by the harmonic theory of Allen and Feldman, in r²SCAN+rVV10 without spin, by our plane-wave PAW DFT code. That relaxed the cell's atoms again at its volume, to 0.003 eV/Å, and found its force constants by perturbation theory, at 300 eV and Γ. They were interpolated to 4×4×4 wavevectors, with the long-ranged forces of the Born charges. A mode's diffusivity sums its couplings to the others by the heat flux, and we gave that sum's delta function a Gaussian's standard deviation of 0.4 meV, which is four spacings of the lower half of the modes. The modes have Bose–Einstein statistics, and the structure is frozen at every temperature. Anharmonicity, the long free paths of sound waves, any electrons' heat and a film's interfaces are left out.", "known_error": "It usually reads low, and it failed its check on changes. For about 35 chalcogenide glasses and films at room temperature, it gave a median of about 0.75 of the measured value, and 0.6 to 1.15 for eight in ten. Most bulk selenides read about 0.7, as did Ge₂Sb₂Te₅, the best-measured film, while one laboratory's films and two Te-rich glasses mostly read high. It followed the changes among bulk Ge–Ga–Se glasses, but among like tellurides it did worse than assuming none. Other temperatures are unchecked, and many such glasses soften or crystallise below 600 K.", "at_300_k_w_per_m_k": 0.125, "along_x_y_and_z_at_300_k_w_per_m_k": [0.131, 0.104, 0.14], "by_temperature_w_per_m_k": {"100 K": 0.114, "150 K": 0.12, "200 K": 0.123, "250 K": 0.124, "300 K": 0.125, "400 K": 0.126, "500 K": 0.126, "600 K": 0.126}}, "dielectric_response": {"method": "Perturbation theory in r²SCAN+rVV10 by our DFT code, on one shifted k-point, with the ions' part from the harmonic modes at Γ. One soft mode can dominate that part in a cell.", "known_error": "These weren't checked against measurements, and defect levels in a quenched cell's gap can inflate them. In 99 chalcogenide cells the electronic constant was a median 6% above that of a method in VASP, and the static one 9%. In this cell, the program warned that the k-points may be too few for this response.", "electronic_dielectric_constant": 7.71, "static_dielectric_constant": 9.8, "mean_born_charges_e": {"As": 0.85, "Ge": 2.32, "Se": -1.22, "Te": -0.37}}, "run_times": ["r²SCAN+rVV10 relaxation, perturbation theory with a field and Allen–Feldman sums in our DFT code (98 atoms): 966 s on 16 vCPUs (AMD EPYC)."]}